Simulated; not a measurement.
{"formula": "ZnTiAs2O6", "space_group": "Cm", "property": "infrared spectrum", "method": {"name": "r²SCAN, from the harmonic vibrations at Γ and the Born charges", "program": "dft", "known_error": "In our tests of r²SCAN on 200 measured infrared and Raman lines of 41 crystals, half of the frequencies were within 1.6% and nine in ten within 7%, soft ones worst, but no intensity was compared with a measurement."}, "notes": ["By symmetry, the optical modes are 16A′ + 11A″, seen in both Raman and infrared spectra.", "Only a few kinds of bond are examined in naming a mode's motion, so it may also stretch others.", "The lines are at their harmonic, transverse frequencies. Stability away from Γ wasn't calculated. Intensities are areas, averaged over directions and for a mole of the formula as it's written. A relative one has the largest as 100. Brackets give the direction of the field that is absorbed. Only the main shares of the kinetic energy are given.", "The remaining notes are on the crystal's structure and ground state.", "In a wide-gap oxide of Ti, V, Nb, Ta, Mo or W, the gap in r²SCAN is typically 0 to 15% below the measured edge of absorption, by our tests."], "caution": "Some of these results are doubtful; see the notes after them.", "structure": {"cell": {"a": 9.525, "b": 5.705, "c": 6.402, "beta": 128.25}, "sites": [["Zn", "2a", 0, 0, 0], ["Ti", "2a", 0.4969, 0, 0.5647], ["As", "2a", 0.1756, 0, 0.5988], ["As", "2a", 0.6842, 0, 0.0921], ["O", "2a", 0.2411, 0, 0.385], ["O", "2a", 0.7604, 0, 0.8926], ["O", "4b", 0.0221, 0.2413, 0.4169], ["O", "4b", 0.0245, 0.2829, 0.8618]], "relaxed_in": "r²SCAN", "starting_structure": "a calculated one from the Alexandria database"}, "values": {"infrared_active_lines": 27, "strongest_line_cm-1": 514, "its_intensity_km_per_mol": 1803, "total_intensity_km_per_mol": 9411, "highest_polar_longitudinal_frequency_cm-1": 813, "lines": [{"frequency_cm-1": 72, "symmetry": "A″ (∥ b)", "relative_intensity": 0, "raman_active": true, "kinetic_energy": "O 94%"}, {"frequency_cm-1": 81, "symmetry": "A″ (∥ b)", "relative_intensity": 0, "raman_active": true, "kinetic_energy": "As 60%, O 21%"}, {"frequency_cm-1": 92, "symmetry": "A′ (⊥ b)", "relative_intensity": 0, "raman_active": true, "kinetic_energy": "As 64%, O 18%"}, {"frequency_cm-1": 146, "symmetry": "A′ (⊥ b)", "relative_intensity": 3, "raman_active": true, "kinetic_energy": "Zn 65%, As 20%"}, {"frequency_cm-1": 189, "symmetry": "A″ (∥ b)", "relative_intensity": 0, "raman_active": true, "kinetic_energy": "O 72%, Zn 17%"}, {"frequency_cm-1": 189, "symmetry": "A′ (⊥ b)", "relative_intensity": 2, "raman_active": true, "kinetic_energy": "As 63%"}, {"frequency_cm-1": 192, "symmetry": "A″ (∥ b)", "relative_intensity": 1, "raman_active": true, "kinetic_energy": "O 64%, Zn 19%"}, {"frequency_cm-1": 203, "symmetry": "A′ (⊥ b)", "relative_intensity": 2, "raman_active": true, "kinetic_energy": "Zn 56%, As 28%, O 16%"}, {"frequency_cm-1": 227, "symmetry": "A″ (∥ b)", "relative_intensity": 2, "raman_active": true, "kinetic_energy": "O 43%, As 34%"}, {"frequency_cm-1": 248, "symmetry": "A′ (⊥ b)", "relative_intensity": 2, "raman_active": true, "kinetic_energy": "O 35%, As 29%, Ti 26%"}, {"frequency_cm-1": 284, "symmetry": "A′ (⊥ b)", "relative_intensity": 41, "raman_active": true, "kinetic_energy": "O 85%"}, {"frequency_cm-1": 301, "symmetry": "A″ (∥ b)", "relative_intensity": 53, "raman_active": true, "kinetic_energy": "O 71%, Zn 16%"}, {"frequency_cm-1": 316, "symmetry": "A′ (⊥ b)", "relative_intensity": 1, "raman_active": true, "kinetic_energy": "O 82%"}, {"frequency_cm-1": 348, "symmetry": "A″ (∥ b)", "relative_intensity": 0, "raman_active": true, "kinetic_energy": "O 92%"}, {"frequency_cm-1": 361, "symmetry": "A′ (⊥ b)", "relative_intensity": 1, "raman_active": true, "kinetic_energy": "Ti 53%, As 25%, O 19%"}, {"frequency_cm-1": 439, "symmetry": "A′ (⊥ b)", "relative_intensity": 1, "raman_active": true, "kinetic_energy": "O 74%"}, {"frequency_cm-1": 450, "symmetry": "A″ (∥ b)", "relative_intensity": 5, "raman_active": true, "kinetic_energy": "O 75%"}, {"frequency_cm-1": 489, "symmetry": "A′ (⊥ b)", "relative_intensity": 28, "raman_active": true, "kinetic_energy": "O 77%", "motion": "stretches Ti–O"}, {"frequency_cm-1": 489, "symmetry": "A″ (∥ b)", "relative_intensity": 15, "raman_active": true, "kinetic_energy": "O 76%, As 18%", "motion": "stretches As–O"}, {"frequency_cm-1": 506, "symmetry": "A′ (⊥ b)", "relative_intensity": 56, "raman_active": true, "kinetic_energy": "O 73%, As 16%", "motion": "stretches As–O and Ti–O"}, {"frequency_cm-1": 514, "symmetry": "A′ (⊥ b)", "relative_intensity": 100, "raman_active": true, "kinetic_energy": "O 81%", "motion": "stretches Ti–O and As–O"}, {"frequency_cm-1": 564, "symmetry": "A″ (∥ b)", "relative_intensity": 100, "raman_active": true, "kinetic_energy": "O 74%, Ti 24%", "motion": "stretches Ti–O"}, {"frequency_cm-1": 615, "symmetry": "A′ (⊥ b)", "relative_intensity": 0, "raman_active": true, "kinetic_energy": "O 82%, As 16%"}, {"frequency_cm-1": 628, "symmetry": "A′ (⊥ b)", "relative_intensity": 41, "raman_active": true, "kinetic_energy": "O 90%", "motion": "stretches As–O"}, {"frequency_cm-1": 628, "symmetry": "A″ (∥ b)", "relative_intensity": 59, "raman_active": true, "kinetic_energy": "O 90%", "motion": "stretches As–O"}, {"frequency_cm-1": 766, "symmetry": "A′ (⊥ b)", "relative_intensity": 4, "raman_active": true, "kinetic_energy": "O 94%", "motion": "stretches As–O and Ti–O"}, {"frequency_cm-1": 809, "symmetry": "A′ (⊥ b)", "relative_intensity": 1, "raman_active": true, "kinetic_energy": "O 97%", "motion": "stretches As–O"}]}, "ground_state": {"method": "r²SCAN", "program": "dft", "energy_above_hull_meV_per_atom": 76, "magnetic_order": "none"}, "notes_on_the_results": {"notes": ["The second strongest line, at 564 cm⁻¹, is 100% as strong as the strongest, so a small error could make them change places.", "The Born charges, as means over directions and each element's atoms, are 2.57 for Zn, 4.80 for Ti, 2.86 for As and −2.18 for O. A line's dipole needn't follow from the mean Born charges, since their principal values run from 1.89 to 4.32 for As and from −4.93 to −0.89 for O.", "The remaining notes are on the crystal's structure and ground state.", "The crystal's relaxation began in space group P1 with 10 atoms in the primitive cell, and ended within 0.03 Å of the higher symmetry of space group Cm."]}, "run_times": {"this_property": ["r²SCAN DFPT Γ-point phonons, permittivity and Born charges with their ground state (10 atoms, 4×4×4 k-mesh, further k-points of its own for the field's response): 38 s on 16 vCPUs (Intel Xeon)."]}}